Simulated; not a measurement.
{"formula": "ScZn2Ga", "space_group": "P4/mmm", "property": "relaxed structure and formation energy", "method": {"name": "r²SCAN", "program": "dft", "known_error": "On alloys and other crystals with few anions or none in our tests, it missed measured formation enthalpies by 0.05 eV per atom and volumes by 1.5% on average. Its competing phases and elements may have used any of our builds. Put on one zero, their energies agreed within 0.13 meV per atom in nine of ten, but about one magnetic run in fifty ended in another state."}, "notes": ["A learned potential took the relaxation's first steps, and DFT finished it. No distortion of lower symmetry was looked for, except any that an order of spins or orbitals brings, so the crystal may be unstable against one.", "The hull is built from a list of measured and predicted phases of these elements, in the same method. Most of those were relaxed by a learned potential and then loosely by DFT, which in a few left the potential's cell as it was.", "In our tests the cohesive energies of 22 transition metals missed by 0.4 eV per atom on average, and a compound carries its elements' errors in proportion.", "The states at the Fermi level are averaged over about 0.1 eV.", "The formation energy is relative to hcp Sc (ferromagnetic in r²SCAN, unlike the real metal; the moments lower that metal by about 40 meV per Sc atom), hcp Zn and α-Ga.", "Our list of phases has no other structure of this formula, so none was compared."], "values": {"formation_energy_eV_per_atom": -0.4, "energy_above_hull_meV_per_atom": 73, "cohesive_energy_eV_per_atom": 2.85, "band_gap_eV": 0.0, "states_at_fermi_level_per_eV_per_atom": 0.52, "unenhanced_sommerfeld_coefficient_mJ_per_K2_per_mol_of_atoms": 1.23, "density_g_per_cm3": 6.2, "volume_Å3_per_atom": 16.44, "magnetic_order": "none", "dimensions_of_bonding": 3, "is_polar": false, "nearest_neighbours_Å": {"Sc–Ga": 2.83, "Zn–Zn": 2.83}, "neighbours": {"Sc": "4 Ga at 2.83 Å and 8 Zn at 2.87 Å [cuboctahedron]", "Zn": "4 Zn at 2.83 Å, 4 Sc at 2.87 Å and 4 Ga at 2.87 Å [cuboctahedron]", "Ga": "4 Sc at 2.83 Å and 8 Zn at 2.87 Å [cuboctahedron]"}, "lowest_mixture_of_other_formulas": [{"formula": "ScZnGa", "space_group": "P6_3mc", "share_of_atoms": 0.576, "formation_energy_eV_per_atom": -0.617, "structure_is_from": "our own calculations"}, {"formula": "Sc2Zn17", "space_group": "R-3m", "share_of_atoms": 0.331, "formation_energy_eV_per_atom": -0.212, "structure_is_by_analogy": true}, {"formula": "Sc2ZnGa5", "space_group": "Pbam", "share_of_atoms": 0.093, "formation_energy_eV_per_atom": -0.519, "structure_is_from": "Alexandria"}], "energy_above_that_mixture_meV_per_atom": 73}, "structure": {"cell": {"a": 4.001, "c": 4.106}, "sites": [["Sc", "1a", 0, 0, 0], ["Zn", "2e", 0, 0.5, 0.5], ["Ga", "1c", 0.5, 0.5, 0]], "relaxed_in": "r²SCAN", "before_relaxation": {"source": "a calculated one from the Alexandria database", "space_group": "P4/mmm", "cell": {"a": 4.037, "c": 4.147}, "sites": [["Sc", "1a", 0, 0, 0], ["Zn", "2e", 0, 0.5, 0.5], ["Ga", "1c", 0.5, 0.5, 0]]}}, "notes_on_the_results": {"notes": ["No lower state came from starting with parallel or opposed spins."]}, "run_times": {"relaxation_and_ground_state": ["The learned potential PET-MAD, first guess at the structure, which DFT may not use (4 atoms): 13 s on 4 vCPUs (AMD EPYC).", "r²SCAN single point, 11 runs: from 5 s (4 atoms, 490 k-points, light settings) to 12 s (8 atoms, 250 k-points, spin-polarised, light settings) on 4 vCPUs, summing to 89 s.", "r²SCAN relaxation (4 atoms, 588 k-points, 6 steps): 12 s on 4 vCPUs (AMD EPYC).", "r²SCAN relaxation (4 atoms, 3,136 k-points, 5 steps): 11 s on 16 vCPUs (AMD EPYC).", "r²SCAN single point with band energies (4 atoms, 640 k-points, bands at 292 k-points): 10 s on 4 vCPUs (AMD EPYC).", "Together these used 11 vCPU-minutes."]}}